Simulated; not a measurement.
{"formula": "Fe6Pd12Zn", "space_group": "R-3", "property": "Bader charges", "method": {"name": "r²SCAN, with Bader's analysis of the density", "program": "our DFT code", "known_error": "In our tests on over 100 crystals, our DFT code's and VASP's mean charges of an element differed by 0.01 e in the median, and by about 0.3 e at most, in perchlorates, where our DFT code's match a calculation with all the electrons."}, "notes": ["Sites are numbered by element in the order of the structure's list, and are given only where an element's atoms differ by 0.05 e or more.", "A Bader charge is not an oxidation state: in a salt it's usually smaller, and in an alloy it also counts how the atoms share the space.", "Our own script averages the atoms' charges, and gives any maximum of the density on a bond between two like atoms of a non-metal or metalloid to those atoms.", "Electrons between the atoms, as in an electride, count as an atom's unless the density has a maximum there.", "The remaining notes are on the crystal's structure and ground state.", "r²SCAN puts the magnetic metals Cr, Fe and Co too low in energy beside many of their compounds, so one that has been made can seem unstable, most of all where that element is among its competing phases.", "r²SCAN can give a metal moments that are too large, or that the real one lacks, and can choose the wrong order."], "structure": {"cell": {"a": 11.836, "c": 6.658}, "sites": [["Fe", "18f", 0.0289, 0.2758, 0.3374], ["Pd", "18f", 0.0087, 0.1396, 0.6644], ["Pd", "18f", 0.0657, 0.5598, 0.6711], ["Zn", "3a", 0, 0, 0]], "relaxed_in": "r²SCAN", "starting_structure": "a calculated one from the Alexandria database"}, "values": {"mean_charges_e": {"Fe": 0.67, "Pd": -0.38, "Zn": 0.53}, "charges_of_unlike_sites_e": {"Pd1": -0.35, "Pd2": -0.41}, "mean_basin_volumes_Å3": {"Fe": 11.1, "Pd": 15.9, "Zn": 11.5}}, "ground_state": {"method": "r²SCAN", "program": "our DFT code", "energy_above_hull_meV_per_atom": 42, "magnetic_order": "ferromagnetic"}, "run_times": {"this_property": ["Our DFT code, r²SCAN single point with Bader charges (19 atoms, 392 k-points, spin-polarised): 1.9 min on 16 vCPUs (Intel Xeon)."]}}